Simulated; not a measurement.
{"title": "Dissociative adsorption, on bare Au(111): SiH₄ dissociates at its bond to H", "sort": "dissociative adsorption", "process": "Steps of this sort occur in chemical vapour and atomic layer deposition. These molecules and this surface are one of many combinations that were calculated for comparison, and need not be a working process.", "equation": "SiH₄ → SiH₃* + H*", "notation": "A star marks what is bound to the surface.", "surface": "bare Au(111)", "molecules": ["SiH₄, silane"], "series": [{"series": "on several surfaces: SiH₄ dissociates at its bond to H", "what_changes": "the surface", "here": "bare Au(111)"}], "method": {"slab": "The slab was cut from the bulk crystal, with 4 atomic layers. The lowest 2 are held at the bulk's places. The cell has r²SCAN+rVV10's own lattice constants. The slab lacks the real face's herringbone reconstruction. For this record DFT relaxed all but the 32 held atoms of the slab's 64 (Au₆₄), in a periodic cell of 11.60 by 11.60 Å at 120° (1.16 nm²) that is 25 Å high.", "dft": "Plane-wave PAW DFT in our DFT code, with a cutoff of 510 eV (around which the plane waves fade out), a 4×4 mesh of k-points shifted from Γ by 0.5 and 0.5 of a step, Gaussian smearing of 0.2 eV and a dipole correction. Each gas is one molecule in a box, at the same cutoff. Structures were converged on r²SCAN+rVV10's own forces, to 0.03 eV/Å unless a doubt says otherwise, by our optimiser, in which a learned potential only chooses the next point. Each energy is then a single point with a search for lower electronic states, magnetic ones included. The values in rev-vdW-DF2 and RPBE are such single points on r²SCAN+rVV10's structures, and not those methods' own minima or saddles. RPBE has no dispersion term, so can put a state that dispersion binds, as it does a large adsorbed molecule, far too high.", "search": "Paths were searched with the potential PET-MAD (PET-MAD-S 1.6, learned from r²SCAN without spin), with D3(BJ) added. From 6 choices of reacting atoms it relaxed 196 poses with the bonds half made, tried to climb from 26 of them to saddles, and drove the bonds from 20 other starts, and found 32 paths, repeats included. The choices were of these sorts: over one Au atom; with the molecule's Si brought to an Au atom bonded to nine Au, and its H to an Au atom bonded to nine Au; with only the ligand brought to an Au atom bonded to nine Au. A second learned potential made 146 further searches for saddles and relaxed 200 poses of the adsorbed gas. 10 of the lowest paths were then tried in DFT. The record gives one that runs downhill from the gas if there is one, and otherwise the lowest, preferring those without side reactions. Each saddle has a negative curvature in DFT, and was followed down on both sides. A lower path, or another reaction altogether, may exist. Any barrier between the gas and the path's start wasn't searched for in DFT.", "zero_point_terms": "They are harmonic, from the vibrations of 7 atoms at and around the reacting bonds, with all the others held. Each is for r²SCAN+rVV10's own states, and needn't suit a method whose value is between others.", "warnings": "The optimiser's points go through the program's interface for dynamics, which can warn of a trajectory's energy whenever the search jumps to an unrelated structure. A real change of electronic state at a given structure shows against its single point, and is then listed as a doubt."}, "known_errors": ["This sort of step missed our check against measurements. Against 10 barriers from the gas to the dissociation of H₂, CH₄ and NH₃ on elemental metals, derived from experiments, r²SCAN+rVV10 was off by 0.34 eV on average (55% of their mean size), and too low in 9. Of 24 differences over 0.3 eV between those cases, r²SCAN+rVV10 had the right sign in 24, and was off by 0.26 eV (35%) on average. Most of the references are for a rigid face, where ours relaxes. That of H₂ on Ru is on the way in from the gas, where ours is a later saddle. No precursor was checked.", "In 97 random steps of this kind, searched with one potential, a second search with twice the tries found a path more than 0.1 eV lower, or one with no barrier, in 16, where barriers averaged 0.9 eV. Three slower ones hadn't ended, and neither search can find a mechanism that wasn't among its routes.", "On our structures, mostly of non-metals, VASP's single points repeated 133 of r²SCAN+rVV10's barriers to 0.008 eV on average (1% of their mean size), and 159 reaction energies to 0.012 eV (1%). A finer k-mesh moved such values by under 0.01 eV on average (under 1%), and by 0.17 eV at most.", "Energies are electronic ones, extrapolated to no smearing, with no zero-point, thermal or entropy terms and no spin–orbit coupling. They hold for this slab and coverage, and the slab's size wasn't varied for this case."], "reacting_bonds": {"site_and_mechanism": "with the molecule's Si brought to an Au atom bonded to nine Au, and its H to an Au atom bonded to nine Au", "bonds_to_break": ["Si65–H66"], "pairs_that_the_search_drew_together": ["Si65–Au64", "H66–Au63"]}, "outcome": "One saddle was found on the path.", "values": [{"quantity": "barrier", "definition": "The energy of the saddle less that of the adsorbed complex. The path itself starts 0.33 eV above the latter, and no barrier between those two was calculated.", "eV": {"r²SCAN+rVV10": 0.35, "rev-vdW-DF2": 0.51, "RPBE": 0.81}, "agreement": "The slab's 2 methods with dispersion span 0.16 eV, or 46% of r²SCAN+rVV10's value.", "zero_point_term_to_add_eV": {"r²SCAN+rVV10": -0.07}}, {"quantity": "saddle's energy from the gas", "definition": "The energy of the saddle less that of the reactants apart. It's negative where the saddle lies below the gas's level.", "eV": {"r²SCAN+rVV10": 0.03, "rev-vdW-DF2": 0.28, "RPBE": 1.05}, "agreement": "The slab's 2 methods with dispersion agree on the sign, and span 0.25 eV.", "zero_point_term_to_add_eV": {"r²SCAN+rVV10": -0.06}}, {"quantity": "reverse barrier", "definition": "The energy of the saddle less that of the path's end.", "eV": {"r²SCAN+rVV10": 0.4, "rev-vdW-DF2": 0.43, "RPBE": 0.53}, "agreement": "The slab's 2 methods with dispersion span 0.03 eV, or 7% of r²SCAN+rVV10's value.", "zero_point_term_to_add_eV": {"r²SCAN+rVV10": 0.01}}, {"quantity": "largest rise", "definition": "Each method's own largest rise from one state to a later one, between the reactants and the products, among the states that it calculated. In r²SCAN+rVV10 it's from the adsorbed complex to the saddle.", "eV": {"r²SCAN+rVV10": 0.35, "rev-vdW-DF2": 0.51, "RPBE": 1.05}, "agreement": "The slab's 2 methods with dispersion span 0.16 eV, or 46% of r²SCAN+rVV10's value.", "zero_point_term_to_add_eV": {"r²SCAN+rVV10": -0.07}}, {"quantity": "adsorption energy", "definition": "The energy of the adsorbed complex less that of the reactants apart. It's negative where the gas binds, before it reacts. Only places near the reacting sites were searched.", "eV": {"r²SCAN+rVV10": -0.33, "rev-vdW-DF2": -0.23, "RPBE": 0.24}, "agreement": "The slab's 2 methods with dispersion agree on the sign, and span 0.10 eV, or 30% of r²SCAN+rVV10's value. RPBE, without dispersion, has the opposite sign to r²SCAN+rVV10.", "zero_point_term_to_add_eV": {"r²SCAN+rVV10": 0.01}}, {"quantity": "reaction energy", "definition": "The energy of the path's end less that of the reactants apart. It's negative where the step releases energy. The product is the minimum in which this path ends, and may not be the lowest.", "eV": {"r²SCAN+rVV10": -0.37, "rev-vdW-DF2": -0.15, "RPBE": 0.52}, "agreement": "The slab's 2 methods with dispersion agree on the sign, and span 0.22 eV, or 59% of r²SCAN+rVV10's value. RPBE, without dispersion, has the opposite sign to r²SCAN+rVV10.", "zero_point_term_to_add_eV": {"r²SCAN+rVV10": -0.06}}, {"quantity": "reaction energy to the lowest product found", "definition": "The same equation's energy, to the lowest product of a separate search over sites and conformers, which a learned potential proposed and DFT relaxed. No path to that product was calculated. This case's series take this value. Its route or site, before it relaxed: with the molecule's Si brought to an Au atom bonded to nine Au, and its H to an Au atom bonded to nine Au. In it Si65 is bonded to H68, H66, H69 and Au64; H67 is bonded to Au63, Au51 and Au62.", "eV": {"r²SCAN+rVV10": -0.45, "rev-vdW-DF2": -0.25, "RPBE": 0.38}, "agreement": "The slab's 2 methods with dispersion agree on the sign, and span 0.20 eV, or 44% of r²SCAN+rVV10's value. RPBE, without dispersion, has the opposite sign to r²SCAN+rVV10."}], "rate_constants": {"about": "log₁₀ of rates in s⁻¹ over one saddle at one site, by harmonic transition-state theory. Each takes its method's energies, and r²SCAN+rVV10's quantum vibrations of the atoms that the zero-point terms cover, with those under 50 cm⁻¹ raised to that. The spread is that of the methods with dispersion. It isn't the whole error, since tunnelling, other paths, anharmonic motion and the other atoms' entropy are left out. None is given where a barrier is too low for the theory, or from a molecule that the method binds by under 3kT. They haven't been checked against measurements, and aren't rates of growth or etching.", "tables": [{"of": "From the gas over the saddle. It's for a free site and an ideal gas at 1 Torr, and holds while adsorbed molecules mostly desorb again. None is given where they would mostly fill the site.", "rates": [{"celsius": 100, "log10_per_second": {"r²SCAN+rVV10": 3.0, "rev-vdW-DF2": -0.5, "RPBE": -10.9}, "spread_in_decades": 3.5}, {"celsius": 200, "log10_per_second": {"r²SCAN+rVV10": 3.0, "rev-vdW-DF2": 0.3, "RPBE": -7.9}, "spread_in_decades": 2.7}, {"celsius": 300, "log10_per_second": {"r²SCAN+rVV10": 3.0, "rev-vdW-DF2": 0.8, "RPBE": -6.0}, "spread_in_decades": 2.2}, {"celsius": 400, "log10_per_second": {"r²SCAN+rVV10": 3.1, "rev-vdW-DF2": 1.2, "RPBE": -4.6}, "spread_in_decades": 1.9}]}, {"of": "From the adsorbed complex over the saddle. The molecule can desorb instead, so this doesn't rank gases by how readily they react.", "rates": [{"celsius": 100, "log10_per_second": {"r²SCAN+rVV10": 7.7, "rev-vdW-DF2": 5.5, "RPBE": null}, "spread_in_decades": 2.2}, {"celsius": 200, "log10_per_second": {"r²SCAN+rVV10": 8.4, "rev-vdW-DF2": 6.7, "RPBE": null}, "spread_in_decades": 1.7}, {"celsius": 300, "log10_per_second": {"r²SCAN+rVV10": 8.9, "rev-vdW-DF2": 7.5, "RPBE": null}, "spread_in_decades": 1.4}, {"celsius": 400, "log10_per_second": {"r²SCAN+rVV10": 9.3, "rev-vdW-DF2": 8.1, "RPBE": null}, "spread_in_decades": 1.2}]}, {"of": "Backwards from the path's end over the saddle.", "rates": [{"celsius": 100, "log10_per_second": {"r²SCAN+rVV10": 6.6, "rev-vdW-DF2": 6.1, "RPBE": 4.7}, "spread_in_decades": 0.5}, {"celsius": 200, "log10_per_second": {"r²SCAN+rVV10": 7.7, "rev-vdW-DF2": 7.3, "RPBE": 6.3}, "spread_in_decades": 0.4}, {"celsius": 300, "log10_per_second": {"r²SCAN+rVV10": 8.5, "rev-vdW-DF2": 8.2, "RPBE": 7.3}, "spread_in_decades": 0.3}, {"celsius": 400, "log10_per_second": {"r²SCAN+rVV10": 9.0, "rev-vdW-DF2": 8.7, "RPBE": 8.0}, "spread_in_decades": 0.3}]}]}, "states": {"about": "All of these are r²SCAN+rVV10's, unless a key names another method. An atom's number is its place in the cell, and a bonded neighbour is any atom within about 1.3 times the sum of the covalent radii, which at a saddle can be a mere contact. Energies count from the surface before the step, with any arriving gas far away. An imaginary wavenumber is from DFT's curvature along a direction that the optimiser's model gave, so its size is a lower limit. Stiff vibrations are the harmonic ones above 1300 cm⁻¹, of the atoms around the reacting bonds alone. Where a molecule has no bound empty level, its LUMO is a state of its box. A d band's centre is taken from 10 eV below the Fermi level to 5 eV above. The dipole is the whole cell's, and is positive where its positive end is on top.", "in_order": [{"state": "the surface before the step", "is": "a minimum", "bonded_neighbours_Å": {"Au63": "9 Au at 2.90 to 2.92", "Au64": "9 Au at 2.90 to 2.92"}, "bader_charges_e": {"Au63": -0.03, "Au64": -0.03}, "work_function_eV": 5.26, "d_band_centres_from_the_fermi_level_eV": {"Au63": -3.68, "Au64": -3.67}, "dipole_e_Å": -0.01}, {"state": "the arriving gas", "is": "a molecule of SiH₄", "lengths_Å": {"Si65–H66": 1.48}, "stiff_vibrations_per_cm": [2237, 2242, 2242, 2244], "bonded_neighbours_Å": {"Si65": "H66 1.48, H68 1.48, H67 1.48, H69 1.48", "H66": "Si65 1.48"}, "bader_charges_e": {"Si65": 2.77, "H66": -0.69}, "homo_lumo_gap_eV": {"r²SCAN+rVV10": 8.81}}, {"state": "the adsorbed complex", "is": "a minimum off the path, the lowest that was found with the gas whole, which may lie at another site", "energy_eV": -0.33, "lengths_Å": {"Si65–H66": 1.49, "H69–Au60": 2.72, "H66–Au64": 2.73}, "stiff_vibrations_per_cm": [2177, 2179, 2184, 2216], "bonded_neighbours_Å": {"Au60": "9 Au at 2.89 to 2.92", "Au64": "9 Au at 2.89 to 2.92", "Si65": "H67 1.49, H66 1.49, H68 1.49, H69 1.49", "H66": "Si65 1.49", "H69": "Si65 1.49"}, "bader_charges_e": {"Au60": -0.02, "Au64": -0.03, "Si65": 2.74, "H66": -0.68, "H69": -0.68, "sum over the atoms from the gas": 0.03}, "work_function_eV": 5.02, "dipole_e_Å": 0.15}, {"state": "the path's start", "is": "a minimum", "energy_eV": 0.01, "lengths_Å": {"Si65–H66": 1.7, "Si65–Au64": 2.57, "H66–Au63": 1.73}, "other_bonds_since_the_reactants": "Au63–Si65 and Au64–H67 formed"}, {"state": "the saddle", "is": "a saddle", "energy_eV": 0.03, "lengths_Å": {"Si65–H66": 2.05, "Si65–Au64": 2.56, "H66–Au63": 1.63}, "imaginary_wavenumber_per_cm": 335, "stiff_vibrations_per_cm": [1429, 1814, 2211, 2228], "bonded_neighbours_Å": {"Au63": "H66 1.63, Si65 2.44, 9 Au at 2.89 to 3.06", "Au64": "H67 1.81, Si65 2.56, 9 Au at 2.84 to 3.06", "Si65": "H68 1.48, H69 1.48, H67 1.63, Au63 2.44, Au64 2.56", "H66": "Au63 1.63"}, "bader_charges_e": {"Au63": -0.28, "Au64": -0.05, "Si65": 2.38, "H66": -0.07, "sum over the atoms from the gas": 0.49}, "work_function_eV": 4.91, "dipole_e_Å": 0.23, "other_bonds_since_the_reactants": "Au63–Si65 and Au64–H67 formed"}, {"state": "the path's end", "is": "a minimum", "energy_eV": -0.37, "lengths_Å": {"Si65–H66": 3.36, "Si65–Au64": 2.82, "H66–Au63": 1.94}, "stiff_vibrations_per_cm": [2091, 2200, 2214], "bonded_neighbours_Å": {"Au63": "H66 1.94, Si65 2.43, 9 Au at 2.86 to 3.08", "Au64": "Si65 2.82, 9 Au at 2.85 to 2.98", "Si65": "H68 1.48, H69 1.48, H67 1.50, Au63 2.43, Au64 2.82", "H66": "Au62 1.84, Au51 1.87, Au63 1.94"}, "bader_charges_e": {"Au63": -0.32, "Au64": -0.03, "Si65": 2.43, "H66": -0.07, "sum over the atoms from the gas": 0.36}, "work_function_eV": 5.12, "dipole_e_Å": 0.09, "other_bonds_since_the_reactants": "Au51–H66, Au62–H66 and Au63–Si65 formed"}]}, "structures": {"about": "Positions in Å of the reacting groups and the atoms that hold them, with the vacuum along +z. The slab is periodic in its plane, so two bonded atoms may be printed a cell apart. The minima and saddles are r²SCAN+rVV10's.", "the path's start": "Au51 2.92 1.67 13.09; Au62 1.45 -0.86 13.10; Au63 0.00 1.63 13.17; Au64 -1.52 4.24 13.17; Si65 -0.75 2.93 15.24; H66 0.08 1.49 14.89; H67 -1.58 4.35 14.90; H68 0.32 3.53 16.06; H69 -1.81 2.31 16.06", "the saddle": "Au51 2.93 1.67 13.08; Au62 1.44 -0.86 13.10; Au63 -0.04 1.62 13.21; Au64 -1.55 4.28 13.17; Si65 -0.72 2.91 15.17; H66 0.29 1.17 14.75; H67 -1.54 4.30 14.98; H68 0.43 3.39 15.98; H69 -1.69 2.17 16.01", "the path's end": "Au51 2.97 1.70 13.16; Au62 1.45 -0.91 13.17; Au63 -0.11 1.72 13.29; Au64 -1.49 4.23 13.16; Si65 -0.83 2.66 15.42; H66 1.50 0.79 13.87; H67 -1.52 3.98 15.60; H68 0.44 2.76 16.17; H69 -1.72 1.65 16.05"}, "run_times": ["search for the step's paths with the learned potential PET-MAD and D3(BJ) (69 atoms): 1,503 s on 16 vCPUs (AMD EPYC).", "first guesses at the step's saddles with the learned potential PET-MAD and D3(BJ) (69 atoms): 142 s on 16 vCPUs (AMD EPYC).", "searches for saddles and their ends with a learned potential, and not DFT, 3 runs (69 atoms): 14 to 87 s each on one shared H100.", "turning groups about their bonds, with no energies: 2 s on 4 vCPUs (AMD EPYC).", "relaxations with a learned potential, and not DFT, 2 runs (69 atoms): 20 to 24 s each on one shared H100.", "checks of the proposed structures with the learned potential PET-MAD and D3(BJ), 2 runs (69 atoms): 15 to 53 s each on 8 vCPUs (AMD EPYC).", "r²SCAN+rVV10 relaxation in our DFT code, with the learned potential PET-MAD choosing the steps, 8 runs (64 to 69 atoms): 105 to 544 s each on 16 vCPUs (AMD EPYC, Intel Xeon).", "r²SCAN+rVV10 single point in our DFT code, with a search for lower electronic states, 11 runs (64 to 69 atoms): 550 to 2,034 s each on 16 vCPUs (AMD EPYC, AMD EPYC 9755, Intel Xeon, Intel Xeon 6975P-C).", "r²SCAN+rVV10 relaxation of a molecule in our DFT code, with the learned potential PET-MAD choosing the steps (5 atoms): 16 s on 8 vCPUs (AMD EPYC).", "r²SCAN+rVV10 single point of a molecule in our DFT code, with a search for lower electronic states (5 atoms): 19 s on 8 vCPUs (AMD EPYC).", "r²SCAN+rVV10 search for saddles and their ends in our DFT code, with the learned potential PET-MAD choosing the steps (69 atoms): 9,024 s on 16 vCPUs (Intel Xeon).", "search for the lowest product with the learned potential PET-MAD and D3(BJ) (69 atoms): 151 s on 16 vCPUs (Intel Xeon).", "rev-vdW-DF2 single point in our DFT code, with a search for lower electronic states, 2 runs (64 to 69 atoms): 309 to 582 s each on 16 vCPUs (AMD EPYC, Intel Xeon).", "RPBE single point in our DFT code, with a search for lower electronic states, 2 runs (64 to 69 atoms): 490 to 678 s each on 16 vCPUs (AMD EPYC, AMD EPYC 9755).", "rev-vdW-DF2 single point of a molecule in our DFT code, with a search for lower electronic states (5 atoms): 16 s on 8 vCPUs (AMD EPYC).", "RPBE single point of a molecule in our DFT code, with a search for lower electronic states (5 atoms): 9 s on 8 vCPUs (AMD EPYC).", "rev-vdW-DF2 single points on 3 structures in our DFT code, with a search for lower electronic states (69 atoms): 2,011 s on 16 vCPUs (AMD EPYC 9755).", "RPBE single points on 3 structures in our DFT code, with a search for lower electronic states (69 atoms): 1,111 s on 16 vCPUs (AMD EPYC).", "r²SCAN+rVV10 force constants by finite differences in our DFT code, 4 runs (64 to 69 atoms): 879 to 2,689 s each on 16 vCPUs (AMD EPYC 9755, Intel Xeon).", "r²SCAN+rVV10 force constants by finite differences in our DFT code (5 atoms): 67 s on 8 vCPUs (AMD EPYC)."]}